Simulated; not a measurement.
{"formula": "Ca2TeAt2", "space_group": "P-3m1", "property": "relaxed structure and formation energy", "method": {"name": "r²SCAN+rVV10", "program": "our DFT code", "known_error": "On layered crystals in our tests, it missed measured formation enthalpies by 0.08 eV per atom and volumes by 1.9% on average."}, "notes": ["A learned potential took the relaxation's first steps, and DFT finished it. No distortion of lower symmetry was looked for, except any that an order of spins or orbitals brings, so the crystal may be unstable against one.", "The values with spin–orbit coupling rest on a further run, with no atom moved. All the others leave it out. In our tests on six compounds, our DFT code and VASP differed by 0.01 eV per atom on average in the coupling's effect on the formation energy.", "The hull is built from a list of measured and predicted phases of these elements, in the same method. Most of those were relaxed by a learned potential and then loosely by DFT, which in a few left the potential's cell as it was.", "Nearly all the compounds of At from which the hull is built are copies of like elements' compounds, so a missing competing phase is likelier than usual.", "Spin–orbit coupling, left out unless a result names it, is strong in At. In our r²SCAN tests it raised four astatides' formation energies by 0.2 eV per At atom, lowered KAtF₄'s by as much, and narrowed the astatides' gaps by up to 0.9 eV.", "Astatine has no stable isotope, so this crystal is radioactive.", "The gap in r²SCAN+rVV10 is typically 20 to 30% too narrow, by our tests.", "With spin–orbit coupling a gap in r²SCAN+rVV10 is usually too narrow, so it needn't be nearer the real one than the gap without."], "values": {"formation_energy_eV_per_atom": -1.718, "energy_above_hull_meV_per_atom": 2, "band_gap_eV": 2.71, "gap_is_direct": false, "least_direct_gap_eV": 3.59, "density_g_per_cm3": 5.4, "volume_Å3_per_atom": 38.6, "magnetic_order": "none", "formation_energy_with_spin_orbit_eV_per_atom": -1.624, "band_gap_with_spin_orbit_eV": 2.03, "least_direct_gap_with_spin_orbit_eV": 3.0, "dimensions_of_bonding": 2, "is_polar": false, "nearest_neighbours_Å": {"Ca–Te": 3.18, "Ca–At": 3.22}, "neighbours": {"Ca": "3 Te at 3.18 Å and 3 At at 3.22 Å [CaTe₃At₃ octahedron]", "Te": "6 Ca at 3.18 Å", "At": "3 Ca at 3.22 Å"}, "lowest_mixture_of_other_formulas": [{"formula": "CaAt2", "space_group": "P-3m1", "share_of_atoms": 0.6, "formation_energy_eV_per_atom": -1.583, "structure_is_by_analogy": true}, {"formula": "CaTe", "space_group": "Fm-3m", "share_of_atoms": 0.4, "formation_energy_eV_per_atom": -1.927, "structure_is_from": "the Materials Project"}], "energy_above_that_mixture_meV_per_atom": 2}, "structure": {"cell": {"a": 4.516, "c": 10.926}, "sites": [["Ca", "2d", "1/3", "2/3", 0.1671], ["Te", "1a", 0, 0, 0], ["At", "2d", "1/3", "2/3", 0.6603]], "relaxed_in": "r²SCAN+rVV10", "before_relaxation": {"source": "a guess, made by putting other elements into another crystal's structure, with its cell estimated from like compounds, by learned potentials and a fit to DFT's volumes", "space_group": "C2/m", "cell": {"a": 7.766, "b": 4.484, "c": 11.382, "beta": 90.49}, "sites": [["Ca", "4i", 0.3321, 0, 0.8389], ["Te", "2a", 0, 0, 0], ["At", "4i", 0.3364, 0, 0.335]]}}, "notes_on_the_results": {"notes": ["The crystal's relaxation began in space group C2/m with 5 atoms in the primitive cell, and ended within 0.03 Å of the higher symmetry of space group P-3m1.", "Through its 3 Te, Ca shares edges with 3 Ca, and corners with 9 Ca (Ca–Te–Ca 90 to 180°). That count leaves out At.", "The strongest bonds, judged by their lengths, form layers, and the shortest contact between those is At–At at 4.37 Å.", "The formation energy is relative to fcc Ca, trigonal Te and solid At₂ (a calculated form, as the solid has never been made).", "No other structure of this formula was found to lie lower.", "No moments survive from a start with parallel spins.", "The band gap is indirect, from Γ to M. The least direct gap lies at a point near k = (0.41, 0, 0.07). Here k is in the reciprocal axes of the conventional cell."]}, "run_times": {"relaxation_and_ground_state": ["The learned potential PET-MAD, first guess at the structure, which DFT may not use (5 atoms): 19 s on 4 vCPUs (AMD EPYC).", "Our DFT code, r²SCAN+rVV10 single point, 2 runs (5 atoms): 18 s (30 k-points) and 48 s (50 k-points, spin-polarised) on 4 vCPUs (Intel Xeon).", "Our DFT code, r²SCAN+rVV10 relaxation (5 atoms, 50 k-points, 19 steps): 4.2 min on 4 vCPUs (Intel Xeon).", "Our DFT code, r²SCAN+rVV10 relaxation (5 atoms, 192 k-points, 6 steps): 54 s on 16 vCPUs (AMD EPYC).", "Our DFT code, r²SCAN+rVV10 single point with band energies, 3 runs (5 atoms, 50 k-points): from 24 s (bands at 26 k-points) to 30 s (bands at 104 k-points) on 4 vCPUs (Intel Xeon), summing to 80 s.", "Our DFT code, r²SCAN+rVV10+SOC single point with band energies (5 atoms, 30 k-points, bands at 11 k-points): 91 s on 4 vCPUs (Intel Xeon).", "Our DFT code, r²SCAN+rVV10+SOC single point with band energies (5 atoms, 30 k-points, with a search for the band edges over many further k-points): 4.5 min on 16 vCPUs (Intel Xeon).", "Together these used 2.0 vCPU-hours."]}}